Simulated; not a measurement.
{"formula": "Zr3Au", "space_group": "Pm-3n", "property": "relaxed structure and ground state", "method": {"name": "vdW-DF-cx", "program": "VASP 6.6.1", "in_general": "The crystal is relaxed with density functional theory in VASP, a plane-wave PAW code, using vdW-DF-cx, a nonlocal van der Waals functional, with spin. DFT starts from a learned potential's guess (PET-MAD or PET-OMat) where that lies near the starting structure, and from the starting structure too where the guess goes far. A few collinear magnetic orders are tried wherever a moment survives, and the relaxation keeps the starting symmetry unless such an order lowers it. All this is at 0 K, for perfectly ordered crystals, without zero-point energy, spin–orbit coupling or a Hubbard U. VASP gives the energies, forces and stresses, and our own optimiser moves the atoms and the cell, with the stress corrected for the finite cutoff."}, "values": {"volume_Å3_per_atom": 20.3, "density_g_per_cm3": 9.63, "formation_energy_eV_per_atom": -0.388, "band_gap_eV": 0.0, "magnetic_order": "none"}, "structure": {"cell": {"a": 5.455}, "sites": [["Zr", "6c", 0.25, 0, 0.5], ["Au", "2a", 0, 0, 0]], "relaxed_in": "vdW-DF-cx", "starting_structure": "a measured one from the Crystallography Open Database", "before_relaxation": {"space_group": "Pm-3n", "cell": {"a": 5.486}, "sites": [["Zr", "6c", 0.25, 0, 0.5], ["Au", "2a", 0, 0, 0]]}}, "measured": ["Measured at an unlisted temperature: a = 5.486 Å (Zeitschrift für Metallkunde 53, 433, 1962; COD 1510331). The relaxed volume is 1.7% smaller."], "notes_on_the_results": {"notes": ["Relaxed Zr₃Au: space group Pm-3n, 8 atoms in the primitive cell, 20.30 Å³ per atom, 9.63 g/cm³", "Neighbours: Zr has 10 Zr (2 at 2.73 and 8 at 3.34 Å) and 4 Au at 3.05 Å. Au has 12 Zr at 3.05 Å [icosahedron].", "Formation energy: −0.388 eV per atom, from hcp Zr (space group P6_3/mmc) and fcc Au (space group Fm-3m).", "Magnetism: no moments. No lower state came from starting with parallel or opposed spins.", "Band gap (vdW-DF-cx): none, so it is a metal. The density of states at the Fermi level, averaged over about 0.1 eV, is 1.09 per eV per atom."]}, "run_times": {"this_calculation": ["VASP, vdW-DF-cx single point, 6 runs (8 atoms): from 36 s (128 k-points, light settings) to 82 s (128 k-points, spin-polarised, light settings) on 16 vCPUs (AMD EPYC), summing to 5.7 min.", "VASP, vdW-DF-cx single point, 3 runs (16 atoms, spin-polarised, light settings): from 2.2 min (4×4×4 k-mesh) to 2.4 min (64 k-points) on 32 vCPUs, summing to 6.9 min.", "The learned potential PET-OMat, finite-difference Hessian to precondition DFT's relaxation (8 atoms): 8 s on 4 vCPUs (AMD EPYC).", "VASP, vdW-DF-cx relaxation (8 atoms, 128 k-points, 4 steps): 2.4 min on 16 vCPUs (AMD EPYC).", "VASP, vdW-DF-cx single point with band energies (8 atoms, 250 k-points, bands at 48 k-points): 2.0 min on 16 vCPUs (AMD EPYC).", "Together these used 6.4 vCPU-hours."]}}